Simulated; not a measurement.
{"formula": "BaFe4O7", "space_group": "P6_3/m", "property": "lattice thermal conductivity", "of": {"temperature_K": 600}, "method": {"name": "the phonons' Boltzmann equation with three-phonon, four-phonon and isotope scattering but none by spins, and wave-like tunnelling between branches, on forces from r²SCAN+U", "program": "The DFT code, phono3py 4.13 and FourPhonon 1.3, with our own scripts for the force constants", "known_error": "In our test of r²SCAN near 300 K on 7 crystals with such strongly damped phonons, it was typically a factor of 1.4 from the measured value, and mostly too low. None of those was a metal or a magnet, or held hydrogen."}, "notes": ["The conductivity is a mean over directions, for the perfect lattice as it is at 0 K, whether or not that survives to this temperature.", "The force constants were fitted to the forces in 58 randomly displaced supercells, with Born charges found by perturbation theory with PBEsol+U, on the crystal as relaxed in that, with a U of 3.5 eV on Fe.", "The forces are those of the antiferromagnetic state that was calculated, at 0 K. Heat that the spins carry is left out, and so is their scattering of phonons. That scattering would lower the lattice's part, above all where the spins are disordered. In our test at 300 K, MnF₂, MnO and MnTe, and NiO and Fe₂O₃ with a U, came out at 0.7 to 1.4 times their measured conductivities, but Cr₂O₃ at 3.4 times.", "The strongest bonds set the cubic forces' share, which says little of a loosely held atom.", "The carriers' medians are weighted by the heat that each mode carries, and that of the free path needn't be the product of the other two. These medians follow whichever modes still carry the heat, so more scattering can raise them.", "Branches are counted from the lowest at each wavevector.", "The phonons' mesh has 243 wavevectors, and a listed mode's share of the heat is that of all its equivalent wavevectors together. The modes nearest Γ also stand for the longer waves that the mesh misses, so their shares, and those of the lowest frequencies, depend on the mesh.", "Tunnelling between branches is in the conductivity, and is left out of the shares of the heat and of the medians.", "The grains' walls are taken to scatter every phonon. The values by axis within one grain have the bulk crystal's tunnelling.", "An element's sites are numbered in the order in which the structure lists them.", "The heat capacity and the diffusivity too are the vibrations' alone.", "Wavevectors q are in the reciprocal axes of the conventional cell.", "The remaining notes are on the crystal's structure and ground state.", "In our tests on oxides, the gap in r²SCAN with a U missed measured ones by 0.5 eV on average, and was about as often too wide as too narrow.", "r²SCAN+U can choose the wrong magnetic order, or give one to a crystal that really has none."], "caution": "Some of these results are doubtful; see the notes after them.", "structure": {"cell": {"a": 5.163, "c": 13.835}, "sites": [["Ba", "2c", "1/3", "2/3", 0.25], ["Fe", "4e", 0, 0, 0.1156], ["Fe", "4f", "1/3", "2/3", 0.5083], ["O", "2a", 0, 0, 0.25], ["O", "12i", 0.0093, 0.3556, 0.0818]], "relaxed_in": "r²SCAN+U (U = 2.5 eV on Fe)", "starting_structure": "a measured one from the Crystallography Open Database"}, "values": {"conductivity_W_per_m_K": 2.3, "conductivity_by_axis_W_per_m_K": {"a": 2.4, "b": 2.4, "c": 2.1}, "isotopically_pure_conductivity_W_per_m_K": 2.3, "conductivity_in_100_nm_grains_W_per_m_K": 1.9, "conductivity_by_axis_within_one_100_nm_grain_W_per_m_K": {"a": 2.0, "b": 2.0, "c": 1.6}, "frequency_below_which_heat_is_carried_in_100_nm_grains_cm-1": {"50%": 67, "90%": 276}, "percent_of_heat_by_the_lowest_three_branches_in_100_nm_grains": 47, "lattice_thermal_diffusivity_mm2_per_s": 0.78, "isochoric_heat_capacity_MJ_per_m3_K": 2.91, "heat_carriers": {"median_free_path_nm": 16, "median_speed_km_per_s": 3.0, "median_lifetime_ps": 5.8, "percent_of_heat_capacity_that_carries_half_the_heat": 0.46}, "frequency_below_which_heat_is_carried_cm-1": {"50%": 52, "90%": 231}, "percent_of_heat_by_frequency_cm-1": {"0 to 50": 42, "50 to 100": 27, "100 to 150": 12, "150 to 200": 5, "200 to 250": 5, "250 to 300": 2, "300 to 350": 2, "350 to 400": 2, "over 400": 3}, "percent_of_heat_by_branch": {"1": 23, "2": 25, "3": 9, "4": 3, "5": 7, "6": 1, "7 to 72": 32}, "modes_that_carry_the_most_heat": [{"branch": 2, "at": "q = (1/9, 0, 0)", "equivalent_wavevectors": 6, "frequency_cm-1": 27, "speed_km_per_s": 3.2, "lifetime_ps": 26, "percent_of_heat": 8.9}, {"branch": 1, "at": "q = (1/9, 0, 0)", "equivalent_wavevectors": 6, "frequency_cm-1": 26, "speed_km_per_s": 3.1, "lifetime_ps": 27, "percent_of_heat": 8.4}, {"branch": 1, "at": "q = (1/9, 0, 1/3)", "equivalent_wavevectors": 12, "frequency_cm-1": 37, "speed_km_per_s": 3.0, "lifetime_ps": 12, "percent_of_heat": 6.6}, {"branch": 3, "at": "q = (1/9, 0, 0)", "equivalent_wavevectors": 6, "frequency_cm-1": 51, "speed_km_per_s": 5.2, "lifetime_ps": 6.9, "percent_of_heat": 6.2}, {"branch": 2, "at": "q = (1/9, 0, 1/3)", "equivalent_wavevectors": 12, "frequency_cm-1": 40, "speed_km_per_s": 3.2, "lifetime_ps": 10.0, "percent_of_heat": 5.9}, {"branch": 5, "at": "q = (1/9, 0, 1/3)", "equivalent_wavevectors": 12, "frequency_cm-1": 68, "speed_km_per_s": 4.3, "lifetime_ps": 3.6, "percent_of_heat": 4.0}, {"branch": 1, "at": "q = (0, 0, 1/3)", "equivalent_wavevectors": 2, "frequency_cm-1": 26, "speed_km_per_s": 3.1, "lifetime_ps": 28, "percent_of_heat": 3.4}, {"branch": 2, "at": "q = (0, 0, 1/3)", "equivalent_wavevectors": 2, "frequency_cm-1": 26, "speed_km_per_s": 3.1, "lifetime_ps": 28, "percent_of_heat": 3.4}], "heat_capacity_weighted_anharmonic_linewidth_percent_of_frequency": 5.7, "cubic_forces_at_classical_thermal_displacements_percent_of_harmonic": 25, "four_phonon_percent_of_heat_carrying_phonons_scattering": 12, "tunnelling_percent_of_conductivity": 24}, "ground_state": {"method": "r²SCAN+U", "program": "dft", "energy_above_hull_meV_per_atom": 0, "magnetic_order": "antiferromagnetic"}, "notes_on_the_results": {"notes": ["The conductivity would be 12% higher without four-phonon scattering, and unchanged in the relaxation-time approximation.", "Our own correction for the longest sound waves, which phono3py's mesh samples poorly, gives 15% of the conductivity.", "Tunnelling isn't calculated again for the mean values without four-phonon scattering, with one isotope of each element and in grains, but is held at 0.56 W/(m K).", "By the fitted force constants, the lowest optical mode at Γ is 67 cm⁻¹, moving the atoms mostly perpendicular to c, with 69% of its kinetic energy on Fe (41% on Fe2 and 28% on Fe1) and 31% on O (31% on O2); and the lowest mode of the waves that double the cell, at A, is 38 cm⁻¹, moving the atoms mostly perpendicular to c, with 46% of its kinetic energy on Fe (24% on Fe2 and 22% on Fe1), 32% on Ba and 22% on O (20% on O2). Under 40 cm⁻¹ the fit can be off by tens of cm⁻¹, and can hide a weak instability.", "At 600 K its phonons are strongly damped. Heat then also shifts their frequencies, which is left out, and can change the value by a third or more.", "A separate calculation of its harmonic spectrum, by frozen waves, found no imaginary mode at its own wavevectors."]}, "run_times": {"this_property": ["Drawing of randomly displaced supercells: 3 s on 4 vCPUs (AMD EPYC).", "r²SCAN+U single point, 62 runs (spin-polarised): from 14 s (72 atoms, 3 k-points) to 96 s (120 atoms, 2×2×2 k-mesh) on 16 vCPUs (AMD EPYC), summing to 33 min.", "PBEsol+U single point (24 atoms, 50 k-points, spin-polarised): 16 s on 4 vCPUs (AMD EPYC).", "PBEsol+U single point (24 atoms, 147 k-points, spin-polarised): 16 s on 16 vCPUs (AMD EPYC).", "PBEsol+U relaxation (24 atoms, 50 k-points, spin-polarised, 5 steps): 10 s on 16 vCPUs (AMD EPYC).", "PBEsol+U single point with band energies, 3 runs (24 atoms, 147 k-points, spin-polarised): from 21 s (bands at 52 k-points) to 24 s (bands at 53 k-points) on 16 vCPUs (AMD EPYC), summing to 66 s.", "PBEsol+U DFPT permittivity and Born charges with their ground state (24 atoms, 54 k-points, 80-point k-mesh for the field's response in a reduced basis, spin-polarised): 5.6 min on 16 vCPUs (AMD EPYC).", "phono3py and FourPhonon, phonon Boltzmann transport with three-phonon scattering and randomly sampled four-phonon processes, after a fit of force constants to given forces (24 atoms, 243 three-phonon q-points): 4.3 min on 16 vCPUs (AMD EPYC).", "Together these used 12 vCPU-hours."]}}